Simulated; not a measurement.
{"formula": "SrAs", "space_group": "P-62m", "property": "point defect", "of": {"defect": "O on As's site", "site": ["As", "4h", "1/3", "2/3", 0.2076]}, "method": {"name": "HSE06 supercell at one k-point, with the atoms held where r²SCAN+rVV10 left them after a search in PBEsol, and corrected for its size", "program": "VASP 6.6.1, with our DFT code for the band gap and the permittivities, and pydefect 0.10.1 for the correction", "known_error": "Twenty donors' levels were 0.13 eV from measured ones on average, but the eight deeper than 0.1 eV were 0.3 off and the worst 1.2; it binds localised holes less deeply than our study in r²SCAN, by up to 2 eV in the widest gaps."}, "notes": ["Charges from +1 to −1 were calculated, in a supercell of 48 atoms whose images lie 10.3 Å apart. There, at one mean-value k-point, away from Γ, VASP relaxed eleven defect structures with PBEsol, and then, with r²SCAN+rVV10, the best at each charge that the defect held. A relaxation stops, often at its first step in the second functional, once it is predicted to gain under 4 meV more in the first or 8 meV in the second, and that gain is counted. One that runs out of steps may have up to 50 meV left. The size correction (after Kumagai and Oba) uses a static permittivity of 9.4 to 15.6 by axis. Of two sites it is on the one that is lowest at a charge of +1, by 0.22 eV in PBEsol. Its other charges were started only there, and on another site its levels may differ.", "Only the nearest neighbours are listed, so longer bonds may be left out."], "caution": "Some of these results are doubtful; see the notes after them.", "values": {"host_band_gap_eV": 0.65, "stable_charges": [1, -1], "further_charges_may_be_stable": true, "transition_levels": [{"charges": "+1/-1", "above_valence_band_eV": 0.21, "below_conduction_band_eV": 0.45}]}, "structure": {"cell": {"a": 8.268, "c": 6.188}, "sites": [["Sr", "3f", 0.3116, 0, 0], ["Sr", "3g", 0.646, 0, 0.5], ["As", "2e", 0, 0, 0.298], ["As", "4h", "1/3", "2/3", 0.2076]], "relaxed_in": "r²SCAN+rVV10", "starting_structure": "a calculated one from the Materials Project"}, "ground_state": {"method": "r²SCAN+rVV10", "program": "our DFT code", "energy_above_hull_meV_per_atom": 0, "magnetic_order": "none"}, "notes_on_the_results": {"notes": ["VASP then ran HSE06 on four of the defect's structures and on the perfect cell, with the atoms held. Those are the states that were stable in r²SCAN or might become so, and the hybrid hasn't tested any other charge. The valence-band top is the perfect cell's highest level, moved by r²SCAN's step from its k-point to the true top, and the gap of 0.7 eV is HSE06's by our DFT code.", "As the Fermi level rises through the gap, the defect's charge goes from +1 to −1. (+1/−1) lies 0.21 eV above the valence-band top and 0.45 eV below the conduction-band bottom. It takes more than one electron at once, but there the charge 0 lies 0.07 eV higher, so near that a negative U isn't shown.", "Counting from the valence-band top, the study from r²SCAN+rVV10's energies, in the same gap, has (0/−1) at 0.15 eV. That study's energy at a charge of 0 isn't plain r²SCAN's, whose self-interaction tends to spread a carrier. The trapped hole's energy is taken from its orbital, as calculated in the same structure without that carrier.", "At a charge of +1, it has 1 As at 1.95 Å and 3 Sr at 2.54 to 2.58 Å, where As had 1 As at 2.57 Å and 3 Sr at 3.13 Å, and lies 1.0 Å off the site. At a charge of −1, it has 3 Sr at 2.34 Å, where As had 1 As at 2.57 Å and 3 Sr at 3.13 Å (of which 1 Sr is now 4.08 Å away and 1 As is now 3.31 Å away), and lies 1.1 Å off the site.", "Not every starting structure settled in the search for a distortion that traps a hole at a charge of −1, so a lower state at a charge of 0 may have been missed.", "No starting structure put a second hole into the first one's distortion, so a state with two may lie lower than any here, which would deepen its level or add one.", "The remaining notes are on the crystal's structure and ground state.", "In r²SCAN+rVV10, a gap as narrow as this crystal's is often half the real one, or less."]}, "run_times": {"this_property": ["Our DFT code, r²SCAN single point, 2 runs (12 atoms): 14 s (36 k-points) and 22 s (150 k-points) on 4 vCPUs (AMD EPYC).", "Our DFT code, r²SCAN single point with band energies (12 atoms, 80 k-points, bands at 64 k-points): 15 s on 16 vCPUs (AMD EPYC).", "Our DFT code, r²SCAN single point with band energies, 3 runs (12 atoms, 80 k-points): from 16 s (bands at 6 k-points) to 21 s (bands at 12 k-points) on 4 vCPUs (AMD EPYC), summing to 54 s.", "Our DFT code, HSE06 single point with band energies (12 atoms, 80 k-points, bands at 1 k-point): 72 s on 16 vCPUs (AMD EPYC).", "Our DFT code, r²SCAN DFPT Γ-point phonons, permittivity and Born charges with their ground state (12 atoms, 80 k-points, 252-point k-mesh for the density and further k-points of its own for the field's response): 2.8 min on 16 vCPUs (AMD EPYC).", "pydefect, finite-size charge corrections, 22 runs: 2 to 4 s each on 4 vCPUs, summing to 58 s.", "Its runs, timed or not, include those on the perfect crystal, and the semilocal search for the defect's structures."]}}